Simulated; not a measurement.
{"formula": "C5H11N2O5P", "space_group": "P-1", "property": "electric field gradients and quadrupole couplings", "method": {"name": "r²SCAN+rVV10", "program": "dft", "known_error": "In our tests on 74 crystals, 83 quadrupole couplings of various elements lay typically 10% from the measured ones, and within 25% four times in five, though small ones can be far off."}, "notes": ["The gradients are for atoms at rest. Vzz is the tensor's principal value of largest size. A coupling is the size of eQVzz/h, for the isotope's tabulated quadrupole moment Q (Stone, IAEA, INDC(NDS)-0833, 2021). A site's number counts its element's sites in the structure's order.", "Our tests had no ²H, and no ¹⁴N in a molecule. Where water or a CH₃, NH₃ or NH₄ group turns, a measured coupling is an average, and can be far smaller.", "The remaining notes are on the crystal's structure and ground state.", "In a crystal of molecules, the gap in r²SCAN+rVV10 was typically 35 to 45% narrower than by G₀W₀ in our tests."], "caution": "Some of these results are doubtful; see the notes after them.", "structure": {"cell": {"a": 7.135, "b": 7.724, "c": 8.795, "alpha": 78.44, "beta": 72.47, "gamma": 68.8}, "sites": [["C", "2i", 0.0648, 0.1968, 0.0308], ["C", "2i", 0.1819, 0.0261, 0.0859], ["C", "2i", 0.2543, 0.1489, 0.7648], ["C", "2i", 0.3419, 0.9078, 0.9761], ["C", "2i", 0.3758, 0.9763, 0.8117], ["H", "2i", 0.0024, 0.3823, 0.8326], ["H", "2i", 0.0616, 0.7096, 0.8901], ["H", "2i", 0.1264, 0.3534, 0.3149], ["H", "2i", 0.1506, 0.982, 0.2133], ["H", "2i", 0.1725, 1.025, 0.4862], ["H", "2i", 0.2434, 0.4979, 0.2881], ["H", "2i", 0.2725, 0.207, 0.6408], ["H", "2i", 0.4222, 0.5171, 0.6495], ["H", "2i", 0.434, 0.6953, 0.1439], ["H", "2i", 0.4183, 0.3356, 0.056], ["H", "2i", 0.496, 0.8925, 0.7225], ["P", "2i", 0.2205, 0.7241, 0.5074], ["O", "2i", 0.0114, 0.2203, 0.4694], ["O", "2i", 0.1899, 0.4358, 0.2311], ["O", "2i", 0.2733, 0.6022, 0.6651], ["O", "2i", 0.2875, 0.9013, 0.4893], ["O", "2i", 0.3516, 0.6132, 0.3654], ["N", "2i", 0.1011, 0.2564, 0.8729], ["N", "2i", 0.4558, 0.7376, 0.0246]], "relaxed_in": "r²SCAN+rVV10", "starting_structure": "a measured one from the Crystallography Open Database"}, "values": {"sites": {"C1": {"Vzz_1e21_V_per_m2": -3.33, "asymmetry": 0.76}, "C2": {"Vzz_1e21_V_per_m2": 1.63, "asymmetry": 0.42}, "C3": {"Vzz_1e21_V_per_m2": -3.26, "asymmetry": 0.76}, "C4": {"Vzz_1e21_V_per_m2": 3.67, "asymmetry": 0.61}, "C5": {"Vzz_1e21_V_per_m2": 1.9, "asymmetry": 0.39}, "H1": {"Vzz_1e21_V_per_m2": 2.31, "asymmetry": 0.2, "isotope": "2H", "quadrupole_coupling_size_MHz": 0.159, "highest_NQR_line_MHz": 0.128}, "H2": {"Vzz_1e21_V_per_m2": 2.67, "asymmetry": 0.09, "isotope": "2H", "quadrupole_coupling_size_MHz": 0.185, "highest_NQR_line_MHz": 0.142}, "H3": {"Vzz_1e21_V_per_m2": 3.19, "asymmetry": 0.11, "isotope": "2H", "quadrupole_coupling_size_MHz": 0.22, "highest_NQR_line_MHz": 0.171}, "H4": {"Vzz_1e21_V_per_m2": 2.9, "asymmetry": 0.09, "isotope": "2H", "quadrupole_coupling_size_MHz": 0.2, "highest_NQR_line_MHz": 0.155}, "H5": {"Vzz_1e21_V_per_m2": 2.38, "asymmetry": 0.15, "isotope": "2H", "quadrupole_coupling_size_MHz": 0.164, "highest_NQR_line_MHz": 0.129}, "H6": {"Vzz_1e21_V_per_m2": 3.19, "asymmetry": 0.12, "isotope": "2H", "quadrupole_coupling_size_MHz": 0.22, "highest_NQR_line_MHz": 0.171}, "H7": {"Vzz_1e21_V_per_m2": 2.84, "asymmetry": 0.08, "isotope": "2H", "quadrupole_coupling_size_MHz": 0.196, "highest_NQR_line_MHz": 0.151}, "H8": {"Vzz_1e21_V_per_m2": 2.37, "asymmetry": 0.15, "isotope": "2H", "quadrupole_coupling_size_MHz": 0.164, "highest_NQR_line_MHz": 0.129}, "H9": {"Vzz_1e21_V_per_m2": 3.2, "asymmetry": 0.19, "isotope": "2H", "quadrupole_coupling_size_MHz": 0.221, "highest_NQR_line_MHz": 0.176}, "H10": {"Vzz_1e21_V_per_m2": 3.11, "asymmetry": 0.18, "isotope": "2H", "quadrupole_coupling_size_MHz": 0.215, "highest_NQR_line_MHz": 0.171}, "H11": {"Vzz_1e21_V_per_m2": 2.91, "asymmetry": 0.08, "isotope": "2H", "quadrupole_coupling_size_MHz": 0.201, "highest_NQR_line_MHz": 0.155}, "P": {"Vzz_1e21_V_per_m2": -3.22, "asymmetry": 0.48}, "O1": {"Vzz_1e21_V_per_m2": 8.29, "asymmetry": 0.27, "isotope": "17O", "quadrupole_coupling_size_MHz": 5.13, "highest_NQR_line_MHz": 1.52}, "O2": {"Vzz_1e21_V_per_m2": -11.7, "asymmetry": 0.86, "isotope": "17O", "quadrupole_coupling_size_MHz": 7.21, "highest_NQR_line_MHz": 1.95}, "O3": {"Vzz_1e21_V_per_m2": 11.2, "asymmetry": 0.82, "isotope": "17O", "quadrupole_coupling_size_MHz": 6.95, "highest_NQR_line_MHz": 1.89}, "O4": {"Vzz_1e21_V_per_m2": 11.6, "asymmetry": 0.76, "isotope": "17O", "quadrupole_coupling_size_MHz": 7.2, "highest_NQR_line_MHz": 1.98}, "O5": {"Vzz_1e21_V_per_m2": 8.38, "asymmetry": 0.29, "isotope": "17O", "quadrupole_coupling_size_MHz": 5.18, "highest_NQR_line_MHz": 1.53}, "N1": {"Vzz_1e21_V_per_m2": 3.05, "asymmetry": 0.82, "Vzz_axis": "at 89° to the line to its nearest atom, an H", "isotope": "14N", "quadrupole_coupling_size_MHz": 1.51, "highest_NQR_line_MHz": 1.44}, "N2": {"Vzz_1e21_V_per_m2": -6.61, "asymmetry": 0.4, "Vzz_axis": "at 86° to the line to its nearest atom, an H", "isotope": "14N", "quadrupole_coupling_size_MHz": 3.27, "highest_NQR_line_MHz": 2.77}}}, "ground_state": {"method": "r²SCAN+rVV10", "program": "dft", "energy_above_hull_meV_per_atom": 112, "magnetic_order": "none"}, "notes_on_the_results": {"notes": ["By Löwdin's projections, N1's p orbital along the axis of Vzz holds 1.18 electrons, and the two across it 1.39 each on average; N2's p orbital along the axis of Vzz holds 1.64 electrons, and the two across it 1.29 each on average. These counts move charge from anions to cations, so they compare only between sites with like neighbours, and to about 0.03 electron. In our tests such counts followed large changes of a gradient, but not always those of about 10%.", "Where the asymmetry is near 1, Vzz's sign and axis say little."]}, "run_times": {"this_property": ["r²SCAN+rVV10 single point with electric field gradients (48 atoms, 100 k-points): 20 s on 16 vCPUs (AMD EPYC).", "r²SCAN+rVV10 single point (48 atoms, 100 k-points): 27 s on 16 vCPUs (AMD EPYC).", "Together these used 13 vCPU-minutes."]}}